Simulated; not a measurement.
{"formula": "Sc2Br2Cl", "space_group": "C2/m", "property": "refractive index and optical absorption", "method": {"name": "r²SCAN+rVV10 by independent particles, moved to HSE06's gap, without excitons, local fields, phonons or spin–orbit coupling", "program": "dft", "known_error": "In our tests on 54 crystals with direct gaps over 1.2 eV, it missed the refractive index measured below the gap by 3% on average, while Abbe numbers were about a quarter too high, and absorption near the edge was often only half the measured."}, "notes": ["Local fields would lower the index and the absorption most for light polarised perpendicular to its chains.", "The onsets share the error of HSE06's gap. In our tests on 150 semiconductors to which it gave 1 to 4 eV, HSE06 missed the measured gap by 0.3 eV on average, and was up to about 1 eV too narrow in ionic ones."], "caution": "The crystal's structure or ground state is in some doubt; see the notes after the results.", "structure": {"cell": {"a": 16.156, "b": 3.602, "c": 9.593, "beta": 108.4}, "sites": [["Sc", "4i", 0.0747, 0, 0.2518], ["Sc", "4i", 0.4157, 0, 0.0337], ["Br", "4i", 0.2048, 0, 0.1377], ["Br", "4i", 0.3673, 0, 0.5383], ["Cl", "4i", 0.0828, 0, 0.7678]], "relaxed_in": "r²SCAN+rVV10", "starting_structure": "a calculated one from the Open Quantum Materials Database"}, "values": {"refractive_index_at_long_wavelengths": 2.63, "electronic_permittivity": 6.89, "refractive_index_at_589_nm": 1.75, "refractive_index_at_589_nm_by_polarisation": {"at 40° from c": 1.44, "along b": 1.82, "at 22° from a": 2.01}, "birefringence_at_long_wavelengths": 0.113, "birefringence_at_589_nm": 0.569, "abbe_number": null, "onset_of_direct_absorption_at_1_per_μm_eV": 1.31, "onset_above_band_gap_eV": 0.16, "onset_of_direct_absorption_at_10_per_μm_eV": 1.47, "direct_absorption_at_589_nm_per_μm": 25, "efficiency_of_an_ideal_solar_cell_0.5_μm_thick_by_direct_absorption_percent": 28.0}, "ground_state": {"method": "r²SCAN+rVV10", "program": "dft", "energy_above_hull_meV_per_atom": 1, "magnetic_order": "none"}, "notes_on_the_results": {"notes": ["Every transition is moved up by 0.34 eV, which makes the least direct gap 1.31 eV, as in HSE06. The band gap in HSE06 is 1.16 eV, and without phonons nothing is absorbed between the two.", "The transition across r²SCAN+rVV10's least direct gap, at Γ, is weak: its Kane energy 2|p|²/m is 0.23 eV, as a mean over polarisations. No transition at that point up to 3.0 eV higher has a mean Kane energy of 1 eV.", "Some polarisation reaches 1 per μm at 1.31 eV, and at 1.55 eV all of them do, a spread of 0.24 eV. The first polarisation lies nearly perpendicular to the bc plane and the last along b, 90° apart.", "Up to 8 eV, the mean ε₂, smoothed by 0.1 eV, has peaks of 10 at 1.9 eV, 2.5 at 3.1 eV and 3.6 at 4.6 eV.", "Light of 589 nm lies above the direct gap, so the index there is the real part of a complex one, which we haven't tested and which can change fast with the wavelength. The mean index doesn't rise from 656 nm to 486, where it is 2.74 and 2.00, so it has no Abbe number.", "Sunlight (AM1.5G) offers 42.1 mA/cm² above the band gap of 1.16 eV, of which a film 500 nm thick on a mirror, with no reflection at its front, absorbs 35.4 by direct transitions. With only the radiative loss of a perfect absorber with that gap, a film's efficiency would be 28.0%.", "The remaining notes are on the crystal's structure and ground state.", "At its size, the gap in r²SCAN+rVV10 is typically 20 to 40% too narrow, by our tests, and can be under half the real one."]}, "run_times": {"this_property": ["HSE06 single point with band energies (10 atoms, 60 k-points, bands at 5 k-points): 25 s on 16 vCPUs (Intel Xeon).", "r²SCAN+rVV10 single point with independent-particle optics (10 atoms, 144 k-points, 111 bands, k·p interpolation between the k-points): 83 s on 4 vCPUs (Intel Xeon).", "r²SCAN+rVV10 single point with independent-particle optics (10 atoms, 144 k-points, 1 k-point for the optics, 36 empty bands): 17 s on 16 vCPUs (Intel Xeon).", "Together these used 17 vCPU-minutes."]}}